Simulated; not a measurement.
{"formula": "LiTl3Mn2Cl9", "space_group": "P-3m1", "property": "plasma frequency and Fermi velocity", "method": {"name": "r²SCAN+U (U = 1.7 eV on Mn)", "program": "The DFT code and BoltzTraP2 26.3.1", "known_error": "In our tests on 28 metals, its plasma frequencies missed the measured ones by 13% in the median and were mostly too high, most of all in the magnets Fe and FeSn, at 1.7 and 2.6 times the measured."}, "notes": ["BoltzTraP2 interpolated the bands from 181 irreducible k-points. The sums over the Fermi surface are at 300 K, without spin–orbit coupling. The plasma frequency is Drude's, unscreened. All electrons are taken to have one mean free path λ, which isn't calculated. Correlations that make electrons heavier are left out.", "These figures depend on the U, and this method can leave a real Mott insulator metallic.", "These are the figures of the magnetic order that is given, and can change much with that order.", "The remaining notes are on the crystal's structure and ground state.", "r²SCAN+U can choose the wrong magnetic order, or give one to a crystal that really has none."], "caution": "The crystal's structure or ground state is in some doubt; see the notes after the results.", "structure": {"cell": {"a": 7.001, "c": 8.614}, "sites": [["Li", "1a", 0, 0, 0], ["Tl", "1b", 0, 0, 0.5], ["Tl", "2d", "1/3", "2/3", 0.1468], ["Mn", "2d", "1/3", "2/3", 0.6714], ["Cl", "3f", 0.5, 0, 0.5], ["Cl", "6i", 0.1685, 0.8315, 0.8272]], "relaxed_in": "r²SCAN+U (U = 1.7 eV on Mn)", "starting_structure": "a calculated one from the Alexandria database"}, "values": {"plasma_frequency_eV": 0.89, "rms_fermi_velocity_1e5_m_per_s": 2.42, "resistivity_times_mean_free_path_1e-16_ohm_m2": 156, "lowest_plasma_frequency_eV": 0.61, "highest_plasma_frequency_eV": 1.01, "resistivity_times_mean_free_path_along_best_axis_1e-16_ohm_m2": 126, "resistivity_times_mean_free_path_along_worst_axis_1e-16_ohm_m2": 298, "spin_polarisation_of_current_percent": 100}, "ground_state": {"method": "r²SCAN+U", "program": "dft", "energy_above_hull_meV_per_atom": 35, "magnetic_order": "ferromagnetic"}, "notes_on_the_results": {"notes": ["The plasma frequency is 1.01 eV in the ab plane and 0.61 along c, with a root mean square of 0.89.", "The resistivity times λ is 126 × 10⁻¹⁶ Ω m² in the ab plane and 298 along c, with a harmonic mean of 156.", "The mean plasma frequency is 0.89 eV for the majority spin and 0.00 eV for the minority spin, which add in squares. In these sums the two spins have 0.13 and 0.00 states per eV and atom. With one relaxation time, the current's spin polarisation is 100%, in favour of the majority spin.", "The remaining notes are on the crystal's structure and ground state.", "The ground state's Fermi level lies about 0.3 eV below a gap of about 3.1 eV, with 1 hole between them for every 15 atoms.", "The crystal comes out as a metal with its U, which suits insulators: a U favours moments, and an order of charges or orbitals that would open a gap can be missed."]}, "run_times": {"this_property": ["r²SCAN+U single point with band energies, 5 runs (15 atoms, 288 k-points, spin-polarised): from 35 s (bands at 94 k-points) to 1.7 min (bands at 320 k-points) on 16 vCPUs (Intel Xeon), summing to 4.5 min.", "BoltzTraP2, band interpolation and Boltzmann transport, 3 runs (15 atoms): from 2 s (3 bands, 38 irreducible k-points) to 3 s (3 bands, 181 irreducible k-points) on 4 vCPUs (AMD EPYC), summing to 7 s.", "Together these used 73 vCPU-minutes."]}}